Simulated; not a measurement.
{"title": "A matched pair for the selective deposition of HfO₂: Hf(NMe₂)₄, with no inhibitor, on W(110) and on fluorinated Si₃N₄", "precursor": "Hf(NMe₂)₄ [tetrakis(dimethylamido)hafnium]", "series": ["Selective deposition: Hf(NMe₂)₄ [tetrakis(dimethylamido)hafnium], with no inhibitor, on two surfaces. The first is bare W(110), and the second is each member in turn"], "method": "Plane-wave PAW DFT, on periodic slabs. Learned potentials quenched any glass and proposed the poses and paths, and r²SCAN+rVV10 refined the lowest, so it gives the structures, bond lengths and charges. The other functionals' energies are single points on those structures, with hybrids only where the slab has a gap. A lower pose or path may exist, and only a few sorts of first reaction were searched.", "known_errors": "Such calculations failed our test of whether they predict a measured selectivity. A kinetic rule, which we fixed beforehand, turned their energies into a call of growth on one surface, on the other, or with no selectivity. It was right for 22 of 50 published cases (44%), where always saying “no selectivity” is right for 25. Of the 25 selective cases it got 6 and had 3 backwards, and it called 9 of the other 25 selective. Where all the functionals agreed it was right for 19 of 38. On 24 further cases it got 11, as does that same guess. This tests the slabs, the energies and that rule together, and says nothing of any one energy's accuracy. The simpler comparisons of rates that are given here weren't tested themselves, and neither they nor the methods' agreement should be read as a forecast of whether or where a film grows. Each surface is one small, ideal patch, which is taken to stay as it is. A rate is that of the most reactive site that was found, however scarce, so a face with few such sites can seem as reactive as one with many. Steps, grain boundaries, dirt, later reactions, the precursor's decomposition in the gas and the growth of nuclei are left out, so a ratio of first steps' rates isn't a film's selectivity. This method's transition states missed our check against measurements: r²SCAN+rVV10 put 18 of 19, mostly of small molecules on silicon and metals, lower against the gas than experiments do, and was off by 0.38 eV on average (76% of their mean size, or 3.7 decades in a rate at 250 °C), and rev-vdW-DF2 by 0.30 eV (59%). A second check judged r²SCAN+rVV10's mean errors by pass marks that we fixed beforehand. Its measurements are mostly of small molecules, and its desorptions mostly of weakly bound ones, near 200 K. The 55 free-energy barriers to desorption from metals were 22% off, mostly too high, which passes, but is no better than guessing one value for all (rev-vdW-DF2 was 30% off, mostly too low, and misses). Without Au and Ag r²SCAN+rVV10's error is 32%, which would miss. The 31 on bare oxides and graphite were 18% off, which passes (rev-vdW-DF2 was 29% off, and misses). The 20 prefactors of desorption were 1.5 decades off, mostly too high, which only just passes, but is no better than guessing one value for all. The 16 free-energy barriers to a first reaction on metals were 26% off, mostly too low, which misses (rev-vdW-DF2 was 26% off, mostly too low, and misses). The 14 free-energy barriers to a layer's decomposition on metals were 51% off, mostly too high, which misses, and is no better than guessing one value for all (rev-vdW-DF2 was 50% off, and misses). The worst was four times too high, in a perfect layer that left its fragments no free site, and 3 more layers gave no value. The 10 chances that a precursor reacts at a collision were 4.2 decades off, too high in 8, which misses, and is no better than guessing one value for all (rev-vdW-DF2 was 4.0 decades off, too high in 8, and misses). About half of those references are our estimates from the dose that saturates a face, whereas the calculation is for its best site. The 12 chances that H₂ or CH₄ reacts at a collision with a metal were 1.6 decades off, too high in 12, which passes (rev-vdW-DF2 was 1.0 decades off, too high in 10, and passes). The 43 full layers' densities were 27% off, which misses. On metals the outcome was right for 42 of 43 molecules that react on heating, and 18 of 27 that leave whole, which misses. Another 5 of its slowest cases hadn't ended. No rate was checked for a precursor of Mo, Ru or Hf, on a native oxide, or for any precursor on a layer. The fluorinated Si₃N₄ slab isn't in its lowest form. The values here count from the slab as it was prepared, unless they say otherwise.", "definitions": "Energies are electronic ones, in eV, with no zero-point term. A binding energy, a top and a reaction energy count from the surface and the molecule apart, and are negative where they lie lower. A reaction's top is its highest saddle, or what stands in for one, and its products may lie higher still. Its barrier is that top above the whole molecule's bound state, as it's given. No barrier was searched between that state and the gas or a path's start, so the desorption barrier is taken as the binding's size. A reaction's values are those of the site where its path was followed, and its product may lie lower at another. A table of the fastest reaction's rates takes each method's own fastest at each temperature. A star marks what is bound to the surface, and ·H a molecule or ligand that has taken up a hydrogen.", "rates": {"about": "Rates are by transition-state theory, from each named method's energies on r²SCAN+rVV10's structures, with a value for each temperature. The spread is the range of the methods' logarithms. rev-vdW-DF2 and optB88-vdW are close kin, so their agreement shows little. Gases are ideal, with their translation, rigid rotation, symmetry number and spin. Calculated vibrations are r²SCAN+rVV10's harmonic ones, of the whole molecule and of the surface's light atoms that it engages. A small imaginary one counts as real, and any under 50 cm⁻¹ is raised to that. Estimated vibrations come from a rule of ours, which turns a gas's rigid motions into soft vibrations and is fitted to calculated ones, so their prefactors are only typical ones. On 919 calculated states, most of them outside that fit, it misses the free energy's thermal part by 12% on average (about 13-fold in a rate at 280 °C), and by far more with bulky ligands, so it's shifted to match a like calculated state where there is one. Every site is taken to cover 0.2 nm², to match the calculated one, to ignore its neighbours and to trap each molecule that strikes it while it's empty. Desorption follows from that by detailed balance. “At once” marks a constant over kT/h, about 10¹³ s⁻¹, where this theory fails and no spread is given. A reaction's rate is how fast an unreacted site is converted for good, if that were its only reaction. A product can fall back until its by-product leaves, or until a further step uses it up, which is assumed to take a second. Only the time that a site spends unreacted is counted, so a rate can exceed that step's. An H atom that splits off an arriving molecule on a metal is assumed not to return. The rate includes the wait for a molecule, so it can't exceed the collisions, and methods that all reach that limit may still differ on the barrier. Tunnelling, other conformers and a weakly bound molecule's free gliding are left out, so the spread isn't the whole error. These are single steps on an ideal face, and not rates of growth.", "celsius": [150, 250, 350], "pressures_Pa": {"precursor": 10}}, "surfaces": {"W(110)": {"is": "bare W(110)", "work_function_eV": {"r²SCAN+rVV10": 4.99}}, "fluorinated Si₃N₄": {"is": "amorphous Si₃N₄ with 4.3 F and 4.3 NH per nm²", "note": "This is one patch of 1.2 nm² of one glass, whose sites differ from each other and from other patches'. Its top has tetrahedra that share an edge, which may be unusually reactive.", "slab's_band_edges_from_the_vacuum_eV": {"r²SCAN+rVV10": {"highest_filled": -6.24, "lowest_empty": -2.17}, "HSE06-D3(BJ)": {"highest_filled": -6.92, "lowest_empty": -1.94}}}}, "precursor_on_the_clean_surfaces": {"W(110)": {"cell": "1.13 nm², 64 atoms before the gas, 3×3 k-points and 510 eV", "whole_molecule": {"held_by": "3 bonds between its Hf and the face's W and 3 bonds between its N and the face's W", "shortest_distances_Å": {"its Hf to the face's W": 2.97, "its N to the face's W": 2.3}, "its_most_stretched_bond": "Hf–N, by 7%", "bader_charge_of_the_bound_molecule_e": -0.37, "binding_energy_eV": {"r²SCAN+rVV10": -4.02, "rev-vdW-DF2": -3.41, "optB88-vdW": -3.36, "spread": "0.66 eV (16%)"}, "vibrations": "calculated", "desorption": {"log10_prefactor_per_second_at_250_C": 23.8, "log10_rate_constant_per_second": {"r²SCAN+rVV10": [-23.7, -14.6, -8.5], "rev-vdW-DF2": [-16.6, -8.8, -3.6], "optB88-vdW": [-15.9, -8.3, -3.2], "spread": [7.8, 6.3, 5.3]}}}, "fastest_reaction_by_r²SCAN+rVV10_at_250_C": {"equation": "Hf(NMe₂)₄ → C₈H₂₃HfN₄* + H*, by C–H scission", "sort": "scission of one of its C–H bonds", "lengths_at_its_top_Å": {"C–H, parting": 1.48}, "bader_charge_of_the_gas's_atoms_at_its_end_e": -1.24, "barrier_eV": {"r²SCAN+rVV10": 0.4, "rev-vdW-DF2": 0.37, "optB88-vdW": 0.44, "spread": "0.07 eV (18%)"}, "top_eV": {"r²SCAN+rVV10": -3.62, "rev-vdW-DF2": -3.04, "optB88-vdW": -2.92, "spread": "0.70 eV (19%)"}, "reaction_energy_eV": {"r²SCAN+rVV10": -4.89, "rev-vdW-DF2": -4.13, "optB88-vdW": -3.96, "spread": "0.93 eV (19%)"}, "vibrations": "calculated", "log10_prefactor_per_second_at_250_C": 13.2}, "log10_rate_of_the_fastest_reaction_per_site_per_second": {"r²SCAN+rVV10": [4.1, 4.1, 4.0], "rev-vdW-DF2": [4.1, 4.1, 4.0], "optB88-vdW": [4.1, 4.1, 4.0], "spread": [0.0, 0.0, 0.0]}, "other_reactions": [{"equation": "Hf(NMe₂)₄ → Hf(NMe₂)₃* + NMe₂*", "doubts": ["Some of these results are doubtful; see the notes after them."], "r²SCAN+rVV10": {"top_eV": -3.58, "reaction_energy_eV": -4.24}, "notes_on_the_results": {"doubts": ["At 250 °C its product mostly falls back.", "One of its bonds parts where no saddle was located, so its saddle is that of another stage."]}}]}, "fluorinated Si₃N₄": {"cell": "1.16 nm², 95 atoms before the gas, 1×1 k-points and 570 eV", "whole_molecule": {"held_by": "1 bond between its N and the face's Si and 1 bond between its Hf and the face's N", "shortest_distances_Å": {"its N to the face's Si": 1.96, "its Hf to the face's N": 2.38}, "its_most_stretched_bond": "Hf–N, by 13%", "bader_charge_of_the_bound_molecule_e": 0.04, "binding_energy_eV": {"r²SCAN+rVV10": -1.39, "rev-vdW-DF2": -1.18, "optB88-vdW": -1.49, "HSE06-D3(BJ)": -1.5, "ωB97M-V": -1.54, "spread": "0.36 eV (26%)"}, "vibrations": "calculated", "desorption": {"log10_prefactor_per_second_at_250_C": 21.9, "log10_rate_constant_per_second": {"r²SCAN+rVV10": [7.1, 10.0, 11.9], "rev-vdW-DF2": [9.7, 12.0, "at once"], "optB88-vdW": [6.0, 9.0, 11.1], "HSE06-D3(BJ)": [5.8, 8.9, 11.0], "ωB97M-V": [5.4, 8.6, 10.7], "spread": [4.3, 3.4, null]}}}, "fastest_reaction_by_r²SCAN+rVV10_at_250_C": {"equation": "N–H* + Hf(NMe₂)₄ → N–Hf(NMe₂)₃* + HNMe₂", "doubts": ["Some of these results are doubtful; see the notes after them."], "sort": "exchange of its NMe₂ with the face's N–H", "lengths_at_its_top_Å": {"N–H, parting": 1.21, "H–N, forming": 1.44, "Hf–N, forming": 2.24}, "barrier_eV": {"r²SCAN+rVV10": 0.55, "rev-vdW-DF2": 0.55, "optB88-vdW": 0.6, "HSE06-D3(BJ)": 0.58, "ωB97M-V": 0.68, "spread": "0.13 eV (24%)"}, "top_eV": {"r²SCAN+rVV10": -0.85, "rev-vdW-DF2": -0.64, "optB88-vdW": -0.89, "HSE06-D3(BJ)": -0.92, "ωB97M-V": -0.86, "spread": "0.28 eV (33%)"}, "reaction_energy_with_the_by_product_in_the_gas_eV": {"r²SCAN+rVV10": -0.88, "rev-vdW-DF2": -0.78, "optB88-vdW": -1.01, "HSE06-D3(BJ)": -1.11, "ωB97M-V": -0.99, "spread": "0.33 eV (38%)"}, "desorption_barrier_of_the_by_product_eV": {"r²SCAN+rVV10": 0.95, "rev-vdW-DF2": 0.82, "optB88-vdW": 0.93, "HSE06-D3(BJ)": 0.85, "ωB97M-V": 1.05, "spread": "0.23 eV (24%)"}, "vibrations": "calculated and estimated", "log10_prefactor_per_second_at_250_C": 12.0, "notes_on_the_results": {"doubts": ["On its path the molecule comes near its periodic image, so the values include that contact."]}}, "log10_rate_of_the_fastest_reaction_per_site_per_second": {"r²SCAN+rVV10": [3.5, 1.7, 0.5], "rev-vdW-DF2": [1.0, -0.3, -1.2], "optB88-vdW": [3.8, 2.1, 0.8], "HSE06-D3(BJ)": [4.0, 2.4, 1.1], "ωB97M-V": [3.6, 1.8, 0.6], "spread": [3.0, 2.7, 2.3]}, "other_reactions": [{"equation": "Hf(NMe₂)₄ → Hf(NMe₂)₃* + NMe₂*, opening one of the face's Si–N bonds", "doubts": ["Some of these results are doubtful; see the notes after them."], "r²SCAN+rVV10": {"top_eV": -0.96, "reaction_energy_eV": -1.42}, "notes_on_the_results": {"doubts": ["At 250 °C its product mostly falls back.", "Its saddle is very loose, or another motion's.", "On its path the molecule comes near its periodic image, so the values include that contact."]}}, {"equation": "F* + Hf(NMe₂)₄ → NMe₂* + HfF(NMe₂)₃", "r²SCAN+rVV10": {"top_eV": -0.35, "reaction_energy_with_the_by_product_in_the_gas_eV": -0.44}}]}}, "comparison": {"about": "These are calculated steps on ideal slabs, and no forecast of whether or where a film grows, even where the methods agree. A rule that we built on such steps called 22 of 50 published cases of selective deposition rightly (44%), where always saying “no selectivity” gets 25. What follows comes from the same states as the rates above. The precursor's uptake is how often an empty site gains it for at least a second. Where the bound molecule stays that long, every collision is assumed to count, less any that a calculated saddle before that state turns back. Otherwise it's the collisions times the chance of its likeliest reaction that leaves its central atom there. It has a range where a product can fall back or carry that atom off, or where the whole molecule, if it ignored its neighbours, would fill most sites but leaves within a second, as the further step that uses that state up takes a second or no time. Where r²SCAN+rVV10 has a by-product leave within that second, its calculated exit is the further step, and gives no range.", "log10_of_the_precursor's_uptake_on_W(110)_over_that_on_fluorinated Si₃N₄": {"r²SCAN+rVV10": [0.7, 2.4, 3.6], "rev-vdW-DF2": ["1.5 to 3.1", "3.0 to 4.4", "4.0 to 5.3"], "optB88-vdW": [0.3, "0.1 to 1.9", "1.1 to 3.2"], "spread": [2.8, 2.9, 2.9]}, "at_250_C": "By r²SCAN+rVV10, on W(110) the precursor binds by 4.0 eV and stays, and is assumed to be taken up at every collision, which is an upper limit, as any barrier on its way in is left out. On fluorinated Si₃N₄ the precursor is taken up by reacting (N–H* + Hf(NMe₂)₄ → N–Hf(NMe₂)₃* + HNMe₂), at about 10^2 s⁻¹. On fluorinated Si₃N₄ part of that reaction's way has no calculated top, so the rate may be too high. On fluorinated Si₃N₄ the precursor also reacts and leaves again (F* + Hf(NMe₂)₄ → NMe₂* + HfF(NMe₂)₃), at about 10^-3 s⁻¹, which doesn't deposit its central atom but changes the face. Its calculated uptake is at least tenfold faster on W(110) by r²SCAN+rVV10 and rev-vdW-DF2, but left undecided between the two by optB88-vdW. It's over 1 s⁻¹ on both by r²SCAN+rVV10 and optB88-vdW."}, "run_times": {"about": "Measured hours of all the calculations that this pair draws on, most of which other records share. A card is a GPU.", "programs": ["dft", "dft", "PET-MAD-S 1.6.0", "simple-dftd3 1.7"], "r²SCAN+rVV10": {"core_hours": 463.94}, "rev-vdW-DF2": {"core_hours": 20.59}, "optB88-vdW": {"core_hours": 18.32}, "HSE06-D3(BJ)": {"core_hours": 21.3}, "ωB97M-V": {"core_hours": 49.89, "card_hours": 0.01}, "searches, and other runs": {"core_hours": 202.64, "card_hours": 0.12}}}